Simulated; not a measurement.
{"formula": "VO(PO4)", "space_group": "Cc", "property": "surface energy and band edges", "of": {"face": "(1 1 0)", "terminations": ["half a plane of O, with 3 O at 0.98 Å beneath it as cut", "half a plane of O, with V at 0.56 Å beneath it as cut"]}, "method": {"name": "r²SCAN on a slab", "program": "dft"}, "notes": ["The cut leaves half of one plane on each side, and a face that ends in a whole plane can have very different values.", "The cut breaks 5.8 V–O (1.86 to 1.89 Å) bonds per nm², for the two new faces together.", "The slab's two sides differ, so its energy and stress are their means, and any pair of numbers is in the order of the terminations.", "The slab is bare and stoichiometric. A learned potential (PET-OMat) chose its cut.", "The remaining notes are on the crystal's structure and ground state.", "In our tests on thirteen oxides of pentavalent V, the gap in r²SCAN was from 13% narrower than the measured one to 30% wider, and more often wider."], "caution": "Some of these results are doubtful; see the notes after them.", "values": {"mean_surface_energy_J_per_m2": null, "ionisation_energy_eV": null, "electron_affinity_eV": null}, "structure": {"cell": {"a": 7.241, "b": 6.946, "c": 7.253, "beta": 116.2}, "sites": [["V", "4a", 0, 0.2308, 0], ["P", "4a", 0.2084, 0.3753, 0.7094], ["O", "4a", 0.0482, 0.4936, 0.0433], ["O", "4a", 0.0989, 0.2445, 0.7983], ["O", "4a", 0.1932, 0.1548, 0.1932], ["O", "4a", 0.3059, 0.2461, 0.6056], ["O", "4a", 0.3739, 0.4956, 0.8789]], "relaxed_in": "r²SCAN", "starting_structure": "a calculated one from the Materials Project", "slab": {"atoms": 70, "thickness_A": 23.7, "surface_cell": {"a": 5.02, "b": 7.25, "gamma": 71.4}}}, "ground_state": {"method": "r²SCAN", "program": "dft", "energy_above_hull_meV_per_atom": 0, "magnetic_order": "none"}, "notes_on_the_results": {"notes": ["As cut, the slab has an electric field inside, from a polar cut or from charge that passes between its sides, and it wasn't relaxed. Another termination of this face needn't have one. Such a field tilts a slab's levels, and makes its energy depend on its thickness. So its figures are unreliable, and none is given as a value."], "on_the_method": {"known_error": "None applies, since it gives no value."}}, "run_times": {"this_property": ["The learned potential PET-OMat, first guess at the structure, which DFT may not use (14 atoms): 14 s on 4 vCPUs (Intel Xeon).", "The learned potential PET-OMat, screening and relaxations of candidate slabs, 6 runs (at most 128 atoms): from 2.6 min (1 face) to 9.0 min (12 faces) on 16 vCPUs, summing to 29 min.", "r²SCAN single point, 19 runs: from 9 s (28 atoms, 36 k-points) to 8.8 min (140 atoms, 48 k-points, cell with vacuum) on 16 vCPUs (AMD EPYC), summing to 40 min.", "r²SCAN single point, 7 runs: from 10 s (14 atoms, 60 k-points) to 34 s (42 atoms, 9 k-points, cell with vacuum) on 4 vCPUs (AMD EPYC), summing to 2.1 min.", "r²SCAN single point, 2 runs (14 atoms): 12 s (63 k-points) and 2.4 min (1,232 k-points) on 4 vCPUs (Intel Xeon).", "r²SCAN relaxation in a fixed cell, 2 runs (9 k-points, cell with vacuum): 27 s (42 atoms, 7 steps) and 46 s (70 atoms, 8 steps) on 16 vCPUs (AMD EPYC).", "r²SCAN single point with band energies (70 atoms, 9 k-points, bands at 20 k-points, cell with vacuum): 52 s on 16 vCPUs (AMD EPYC).", "r²SCAN single point with band energies, 2 runs (14 atoms, bands at 1 k-point): 7 s (45 k-points) and 11 s (75 k-points) on 4 vCPUs (AMD EPYC).", "HSE06 single point with band energies (14 atoms, 75 k-points, bands at 1 k-point): 15 s on 16 vCPUs (AMD EPYC).", "HSE06 single point (42 atoms, 4 k-points, cell with vacuum): 33 s on 16 vCPUs (AMD EPYC).", "Together these used 20 vCPU-hours.", "These runs were for 8 cuts of its faces together."]}}